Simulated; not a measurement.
{"formula": "MgS", "space_group": "P6_3mc", "property": "Bader charges", "method": {"name": "r²SCAN, with Bader's analysis of the density", "program": "our DFT code", "known_error": "In our tests on over 100 crystals, our DFT code's and VASP's mean charges of an element differed by 0.01 e in the median, and by about 0.3 e at most, in perchlorates, where our DFT code's match a calculation with all the electrons."}, "notes": ["A Bader charge is not an oxidation state: in a salt it's usually smaller, and in an alloy it also counts how the atoms share the space.", "Our own script averages the atoms' charges, and gives any maximum of the density on a bond between two like atoms of a non-metal or metalloid to those atoms.", "The remaining notes are on the crystal's structure and ground state.", "The gap in r²SCAN is typically 20 to 30% too narrow, by our tests."], "values": {"mean_charges_e": {"Mg": 1.68, "S": -1.68}, "mean_basin_volumes_Å3": {"Mg": 6.3, "S": 39.0}}, "structure": {"cell": {"a": 4.011, "c": 19.543}, "sites": [["Mg", "2a", 0, 0, 0], ["Mg", "2b", "1/3", "2/3", 0.166], ["Mg", "2b", "1/3", "2/3", 0.833], ["S", "2a", 0, 0, 0.1253], ["S", "2b", "1/3", "2/3", 0.2916], ["S", "2b", "1/3", "2/3", 0.9586]], "relaxed_in": "r²SCAN", "starting_structure": "a calculated one from the Alexandria database"}, "ground_state": {"method": "r²SCAN", "program": "our DFT code", "energy_above_hull_meV_per_atom": 29, "magnetic_order": "none"}, "notes_on_the_results": {"notes": ["The remaining notes are on the crystal's structure and ground state.", "The crystal lies 29 meV per atom above another structure of this formula, a measured one (COD 9008672) in space group Fm-3m."]}, "run_times": {"this_property": ["Our DFT code, r²SCAN single point with Bader charges (12 atoms, 162 k-points): 14 s on 4 vCPUs (AMD EPYC)."]}}